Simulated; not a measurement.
{"formula": "Bi6Ti3TeO18", "space_group": "P1", "property": "point defect", "of": {"defect": "F on O's site", "site": ["O", "1a", 0.3886, 0.0427, 0.9122]}, "method": {"name": "r²SCAN supercell at one k-point, searched from several starting structures in PBEsol, corrected for its size, and set against HSE06's band edges", "program": "VASP 6.6.1, with our DFT code for the band edges and the permittivity, and pydefect 0.10.1 for the correction"}, "notes": ["The band edges are HSE06's, by our DFT code, 3.7 eV apart. Aligned by the mean electrostatic potential, HSE06's valence-band top lies 0.53 eV below r²SCAN's, and its conduction-band bottom 0.39 eV above r²SCAN's, whose gap is 2.83 eV with the supercell's settings. These values leave out spin–orbit coupling, which narrows the ground state's gap by 0.03 eV. Unless it is said below, a deep level stays put while those edges move, so its depth changes by that edge's shift.", "Only the nearest neighbours are listed, so longer bonds may be left out."], "caution": "Some of these results are doubtful; see the notes after them.", "values": {"stable_charges": null, "transition_levels": null, "formation_energy_with_fermi_level_at_valence_band_top_eV": null, "formation_energy_with_fermi_level_in_mid_gap_eV": null}, "structure": {"cell": {"a": 5.355, "b": 5.39, "c": 13.001, "alpha": 90.06, "beta": 101.88, "gamma": 90.17}, "sites": [["Bi", "1a", 0, 0, 0], ["Bi", "1a", 0.069, 0.4882, 0.2043], ["Bi", "1a", 0.2771, 0.4822, 0.6084], ["Bi", "1a", 0.4698, 0.5054, 0.0008], ["Bi", "1a", 0.6044, -0.0001, 0.2019], ["Bi", "1a", 0.7654, 0.0079, 0.6141], ["Ti", "1a", 0.1909, 0.0474, 0.4177], ["Ti", "1a", 0.3586, 0.0377, 0.7761], ["Ti", "1a", 0.8703, 0.5439, 0.7802], ["Te", "1a", 0.6909, 0.5577, 0.4242], ["O", "1a", 0.0495, 0.0741, 0.2794], ["O", "1a", 0.0679, 0.281, 0.7287], ["O", "1a", 0.1135, 0.7778, 0.7322], ["O", "1a", 0.2752, 0.2644, 0.098], ["O", "1a", 0.287, 0.7645, 0.0971], ["O", "1a", 0.3372, 0.0809, 0.5824], ["O", "1a", 0.3895, 0.3635, 0.4119], ["O", "1a", 0.3886, 0.0427, 0.9122], ["O", "1a", 0.4837, 0.8557, 0.4077], ["O", "1a", 0.5686, 0.3401, 0.7514], ["O", "1a", 0.6441, 0.84, 0.7543], ["O", "1a", 0.6802, 0.5479, 0.2782], ["O", "1a", 0.6973, 0.5858, 0.5755], ["O", "1a", 0.7744, 0.2676, 0.0978], ["O", "1a", 0.7858, 0.7655, 0.0991], ["O", "1a", 0.9228, 0.287, 0.4628], ["O", "1a", 0.9734, 0.5407, 0.9157], ["O", "1a", 0.9861, 0.7785, 0.452]], "relaxed_in": "r²SCAN", "starting_structure": "a guess, made by putting other elements into another crystal's structure, and relaxing or resizing it with learned potentials"}, "ground_state": {"method": "r²SCAN", "program": "our DFT code", "energy_above_hull_meV_per_atom": 0, "magnetic_order": "none"}, "notes_on_the_results": {"notes": ["Charges from +1 to −1 were calculated, in a supercell of 112 atoms whose images lie 10.8 Å apart. There, at one mean-value k-point, away from Γ, VASP relaxed twelve defect structures with PBEsol, and then, with r²SCAN, the best at each charge that the defect held. A relaxation stops, often at its first step in the second functional, once it is predicted to gain under 4 meV more in the first or 8 meV in the second, and that gain is counted. One that runs out of steps may have up to 50 meV left. The size correction (after Kumagai and Oba) uses a static permittivity of 50 to 73 by axis. Of three sites it is on the one that is lowest at a charge of +1, by 0.38 and 0.46 eV in PBEsol. Its other charges were started only there, and on another site its levels may differ. Of the 18 sites that O has, only three were calculated.", "The defect's levels aren't settled, since at a charge of −1 a run didn't finish or didn't settle.", "The study goes on without counting those runs of the defect, so none of the numbers below is settled. As the Fermi level rises through the gap, the defect's charge goes from +1 to −1. (+1/−1) lies 2.82 eV above the valence-band top and 0.93 eV below the conduction-band bottom. It takes more than one electron at once (negative U), and there the charge 0 lies 0.49 eV higher. A missing state could only deepen the donor level.", "At a charge of +1, it has 1 Ti at 1.98 Å, where O had 1 Ti at 1.74 Å. At a charge of −1, it has 1 Ti at 2.00 Å, where O had 1 Ti at 1.74 Å.", "Formation energy, not settled: −0.06 eV with the Fermi level in mid-gap (−1.93 eV at the valence-band top and −0.04 eV at the conduction-band bottom), under the conditions of growth that favour the defect most, with chemical potentials, counted from the elements at 0 K, of −3.16 eV for F and −1.39 eV for O, in equilibrium with solid Bi₄Ti₃O₁₂ from the Materials Project, solid Bi₂Ti₄O₁₁ from the Materials Project, solid BiOF from the Materials Project and solid Bi₂O₂(TeO₃) from the Materials Project. Where the energy is below zero, the defect would form until it had moved the Fermi level.", "At a charge of −1 the defect can capture a hole from the valence-band top, which frees 2.33 eV. Its luminescence isn't settled, since its levels aren't, so these numbers are only for information. The atoms then move, by 4.4 amu^½ Å in mass-weighted distance, and give 0.92 eV to phonons, so the emission peaks at 1.41 eV. Of that relaxation, 0.08 eV is the correction for the cell's size, mostly for the ions' polarisation beyond it. The motion and its forces are only those within the cell. By the forces that set off that motion, the phonons' mean energy is 56 meV, and so the Huang–Rhys factor is 17. That makes the band 0.53 eV wide at half its height in the cold, and 0.60 eV at 300 K. The two states' parabolas cross 0.54 eV up, which is the classical barrier to capture without light. Any error in HSE06's gap passes into these energies. This capture is at the level (0/−1), 2.33 eV above the valence-band top and 1.41 eV below the conduction-band bottom. That isn't among the levels above, since the state at a charge of 0 misses being stable by 0.49 eV where it comes nearest. In that state, with one unpaired electron and 56% of the atoms' spin on one Te, three O and one Ti, it has 1 Ti at 1.98 Å, where O had 1 Ti at 1.74 Å.", "At a charge of −1 at least one starting structure didn't settle, or rearranged the whole cell, and is left out.", "The remaining notes are on the crystal's structure and ground state.", "Without spin–orbit coupling, a wide gap in r²SCAN of an oxide of Bi is typically within about 10% of the measured edge of absorption."], "on_the_method": {"known_error": "Twenty donors' levels were 0.15 eV from measured ones on average, but the seven deeper than 0.1 eV were 0.4 off and the worst 1.4; formation energies were 0.5 eV off for Schottky and Frenkel pairs, nearly all in halides, and a like calculation of neutral oxygen vacancies was 0.8 eV off."}}, "run_times": {"this_property": ["Our DFT code, r²SCAN single point (28 atoms, 30 k-points): 14 s on 16 vCPUs (AMD EPYC).", "Our DFT code, HSE06 single point with band energies (28 atoms, 30 k-points, bands at 5 k-points): 8.2 min on 16 vCPUs (AMD EPYC).", "Our DFT code, r²SCAN single point with band energies (28 atoms, 60 k-points, bands at 4 k-points): 24 s on 16 vCPUs (AMD EPYC).", "Our DFT code, r²SCAN DFPT Γ-point phonons, permittivity and Born charges with their ground state (28 atoms, 40 k-points, further k-points of its own for the field's response): 3.9 min on 16 vCPUs (AMD EPYC).", "Our DFT code, r²SCAN DFPT Γ-point phonons with their ground state (28 atoms, 168 k-points): 23 min on 16 vCPUs (AMD EPYC).", "pydefect, finite-size charge corrections, 14 runs: 2 to 3 s each on 4 vCPUs, summing to 38 s.", "Its runs, timed or not, include those on the perfect crystal, and any on an element, but not those behind its hull of competing phases."]}}